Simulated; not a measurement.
{"formula": "Tl2CaCl4", "space_group": "Pbca", "property": "Bader charges", "method": {"name": "r²SCAN+rVV10, with Bader's analysis of the density", "program": "our DFT code", "known_error": "In our tests on over 100 crystals, our DFT code's and VASP's mean charges of an element differed by 0.01 e in the median, and by about 0.3 e at most, in perchlorates, where our DFT code's match a calculation with all the electrons."}, "notes": ["A Bader charge is not an oxidation state: in a salt it's usually smaller, and in an alloy it also counts how the atoms share the space.", "Our own script averages the atoms' charges, and gives any maximum of the density on a bond between two like atoms of a non-metal or metalloid to those atoms.", "The values leave out spin–orbit coupling.", "The remaining notes are on the crystal's structure and ground state.", "Without spin–orbit coupling, the gap in r²SCAN+rVV10 of a halide of Tl or Pb is typically about 10% too narrow.", "With spin–orbit coupling a gap in r²SCAN+rVV10 is usually too narrow, so it needn't be nearer the real one than the gap without."], "caution": "The crystal's structure or ground state is in some doubt; see the notes after the results.", "values": {"mean_charges_e": {"Tl": 0.75, "Ca": 1.59, "Cl": -0.77}, "mean_basin_volumes_Å3": {"Tl": 33.9, "Ca": 12.8, "Cl": 33.6}}, "structure": {"cell": {"a": 6.949, "b": 7.65, "c": 16.448}, "sites": [["Tl", "8c", -0.0104, 0.0806, 0.3467], ["Ca", "4a", 0, 0, 0], ["Cl", "8c", 0.0775, 0.0176, 0.8382], ["Cl", "8c", 0.1787, 0.1904, 0.5246]], "relaxed_in": "r²SCAN+rVV10", "starting_structure": "a calculated one from the Alexandria database"}, "ground_state": {"method": "r²SCAN+rVV10", "program": "our DFT code", "energy_above_hull_meV_per_atom": 42, "magnetic_order": "none"}, "notes_on_the_results": {"notes": ["The remaining notes are on the crystal's structure and ground state.", "Another structure of this formula, one built by analogy in space group Pbam, lies 30 meV per atom below the crystal."]}, "run_times": {"this_property": ["Our DFT code, r²SCAN+rVV10 single point with Bader charges (28 atoms, 48 k-points): 28 s on 16 vCPUs (Intel Xeon)."]}}